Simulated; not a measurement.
{"formula": "PbAl(OH)2F3", "space_group": "P-1", "property": "electronic permittivity and Born charges", "method": {"name": "HSE06 perturbation theory, with the ions held, on the structure from r²SCAN+rVV10", "program": "dft", "known_error": "In our tests of HSE06 on 19 crystals without moments, the electronic permittivity was typically 2% from the measured one, and at worst 35% too low, but no tested crystal was molecular or hydrogen-bonded."}, "notes": ["The indices and the reflectance, at normal incidence, hold well below the gap and above the vibrations, and the polarisability is by Clausius and Mossotti's relation. A single permittivity is a mean over directions, and the single index and the reflectance follow from the mean electronic permittivity. The principal indices are listed lowest first, and the birefringence is their spread.", "Tensors have x along a and y in the plane of a and b, and a Born tensor is that of the atom at its site's listed position, with a row for each direction of the field. An element's sites are numbered in the structure's order.", "The structure's stability wasn't tested in HSE06.", "The values leave out spin–orbit coupling.", "The remaining notes are on the crystal's structure and ground state.", "The gap in r²SCAN+rVV10 is typically 20 to 30% too narrow, by our tests.", "With spin–orbit coupling a gap in r²SCAN+rVV10 is usually too narrow, so it needn't be nearer the real one than the gap without."], "values": {"electronic_permittivity": 2.77, "refractive_index": 1.66, "principal_refractive_indices": [1.639, 1.673, 1.681], "birefringence": 0.042, "reflectance_below_the_gap": 0.062, "electronic_polarisability_Å3_per_formula_unit": 8.58, "electronic_permittivity_tensor": [[2.7, 0.03, 0.01], [0.03, 2.8, 0.01], [0.01, 0.01, 2.82]], "born_charges_e": [{"site": "Pb", "mean": 3.05, "tensor": [[2.74, 0.16, 0.04], [0.17, 3.06, 0.02], [0.05, 0.03, 3.35]]}, {"site": "Al", "mean": 2.91, "tensor": [[2.46, 0.09, 0.03], [0.21, 3.05, -0.11], [0.06, -0.13, 3.23]]}, {"site": "O1", "mean": -1.58, "tensor": [[-1.49, -0.07, 0.13], [0.04, -1.55, 0.15], [0.1, 0.23, -1.71]]}, {"site": "O2", "mean": -1.67, "tensor": [[-1.34, 0, -0.16], [-0.03, -1.94, -0.11], [-0.09, -0.22, -1.74]]}, {"site": "H1", "mean": 0.63, "tensor": [[1.12, -0.2, -0.1], [-0.15, 0.41, 0.06], [-0.12, 0.07, 0.37]]}, {"site": "H2", "mean": 0.59, "tensor": [[1.11, -0.2, -0.03], [-0.25, 0.36, -0.02], [-0.02, -0.03, 0.3]]}, {"site": "F1", "mean": -1.29, "tensor": [[-1.58, 0.21, 0.05], [0.2, -1.39, -0.1], [0.06, -0.14, -0.92]]}, {"site": "F2", "mean": -1.3, "tensor": [[-1.53, 0.05, 0.14], [-0.04, -0.96, 0.09], [0.05, 0.04, -1.4]]}, {"site": "F3", "mean": -1.34, "tensor": [[-1.49, -0.04, -0.1], [-0.15, -1.05, 0.01], [-0.1, 0.15, -1.48]]}]}, "measured": ["Measured: refractive index 1.682 (at 589 nm, middle principal value, optical mineralogy).", "Measured: refractive index 1.682 (artroeite, single crystal, at 589 nm, middle principal value)."], "structure": {"cell": {"a": 5.047, "b": 6.154, "c": 6.784, "alpha": 104.53, "beta": 90.45, "gamma": 107.56}, "sites": [["Pb", "2i", 0.2034, 0.3164, 0.1913], ["Al", "2i", 0.1622, 0.1884, 0.6726], ["O", "2i", 0.0975, 0.8573, 0.5501], ["O", "2i", 0.0996, 0.8962, 0.1417], ["H", "2i", 0.2668, 0.8116, 0.5286], ["H", "2i", 0.2735, 0.8576, 0.1434], ["F", "2i", 0.2016, 0.4966, 0.773], ["F", "2i", 0.4233, 0.2002, 0.8625], ["F", "2i", 0.4388, 0.259, 0.5071]], "relaxed_in": "r²SCAN+rVV10", "starting_structure": "a measured one from the Crystallography Open Database"}, "ground_state": {"method": "r²SCAN+rVV10", "program": "dft", "energy_above_hull_meV_per_atom": 0, "magnetic_order": "none"}, "notes_on_the_results": {"notes": ["Light that passes straight through the layers has indices of 1.664 and 1.677, which differ by 0.013."]}, "run_times": {"this_property": ["HSE06 single point (18 atoms, 18 k-points): 12 s on 16 vCPUs (AMD EPYC).", "HSE06 DFPT permittivity and Born charges with their ground state (18 atoms, 18 k-points, further k-points of its own for the field's response): 52 s on 16 vCPUs (AMD EPYC).", "Together these used 17 vCPU-minutes."]}}